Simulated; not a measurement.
{"formula": "Pb2CoPuO8", "space_group": "P2/m", "property": "effective masses", "method": {"name": "r²SCAN without spin–orbit coupling or phonons, as the bare bands' conductivity masses, averaged over each edge's carriers at 300 K", "program": "The DFT code and BoltzTraP2 26.3.1"}, "notes": ["A carrier's mass is the harmonic mean over directions.", "The distance to the next band is the least at one k-point, among the states within 0.1 eV of the edge.", "The moments are held in their order, which a real crystal may have lost at 300 K. Another order, even of nearly the same energy, can halve or double a heavy mass.", "Values are capped at 50 mₑ. A heavier mass is only rough, and the interpolation's noise can make it far too light.", "In reality an actinide's 5f bands are much changed by spin–orbit coupling and by correlation, which are left out, so the figures for any edge that is made of them are only a rough guide.", "The remaining notes are on the crystal's structure and ground state.", "A partly filled 5f shell has several states in r²SCAN, and a calculation can end in one that is up to 0.1 eV per atom above the lowest, with another gap and another ranking of the magnetic orders. An order of the 5f electrons can distort a crystal far more here than it really does: in our tests it strained a cubic one by 3.5%.", "r²SCAN puts the filled 5f levels of plutonium too high and the empty ones too low, so the real gap may be much wider than r²SCAN's, as it was by 1.5 to 2 eV in our tests of three dioxides.", "With spin–orbit coupling a gap in r²SCAN is usually too narrow, so it needn't be nearer the real one than the gap without.", "r²SCAN can choose the wrong magnetic order, or give one to a crystal that really has none."], "caution": "Some of these results are doubtful; see the notes after them.", "values": {"electron_mass_mₑ": 0.9, "electron_masses_by_direction_mₑ": {"at 3° from [10−1]": 0.57, "along b": 0.98, "at 2° from [101]": 1.8}, "electron_density_of_states_mass_mₑ": 0.94, "effective_density_of_conduction_states_at_300_K_per_cm3": 2.3e+19, "distance_to_the_next_conduction_band_of_its_spin_eV": 0.34, "hole_mass_mₑ": 5.0, "hole_masses_by_direction_mₑ": {"along c": 3.4, "along b": 3.4, "along a": "over 50"}, "hole_density_of_states_mass_mₑ": 7.1, "effective_density_of_valence_states_at_300_K_per_cm3": 4.7e+20, "distance_to_the_next_valence_band_of_its_spin_eV": 0.08}, "structure": {"cell": {"a": 4.863, "b": 6.437, "c": 4.952, "beta": 90.41}, "sites": [["Pb", "2i", 0, 0.2373, 0], ["Co", "1g", 0.5, 0, 0.5], ["Pu", "1h", 0.5, 0.5, 0.5], ["O", "2m", 0.2272, 0, 0.7959], ["O", "2n", 0.2051, 0.5, 0.8254], ["O", "4o", 0.3096, 0.2324, 0.3317]], "relaxed_in": "r²SCAN", "starting_structure": "a calculated one from the Alexandria database"}, "ground_state": {"method": "r²SCAN", "program": "dft", "energy_above_hull_meV_per_atom": 126, "magnetic_order": "antiferromagnetic"}, "notes_on_the_results": {"notes": ["Holes: 3.36 mₑ along c, 3.39 along b and 280 along a, with a harmonic mean of 5.03. Their density-of-states mass, with all bands and valleys, is 7.07 mₑ. At the edge's own wavevector, the next band of its spin lies 0.20 eV lower. Among the states within 0.1 eV of the edge, that vertical distance falls to about 0.08 eV.", "HSE06 puts a band edge in another valley, so the masses may differ from these.", "The gap of these bands, 0.71 eV, is well under HSE06's, 2.41, so their edges may be other states than the real ones, or have other shapes.", "The magnetic cell is twice as large as the crystal's primitive cell. That folds the bands, so the next band can be the same one, brought from another wavevector.", "The remaining notes are on the crystal's structure and ground state.", "The crystal's relaxation began in space group Cmmm with 12 atoms in the primitive cell, and didn't keep that symmetry.", "The ground state's moments on plutonium are the spins alone, without the orbital moments that spin–orbit coupling brings. The real moments on plutonium, and their order, may be quite different, or they may vanish."], "on_the_method": {"known_error": "We have no test on magnets or on bands as narrow as its holes', whose masses depend strongly on the functional, and whose real carriers often hop as small polarons."}}, "run_times": {"this_property": ["r²SCAN single point with band energies, 5 runs (24 atoms, 120 k-points, spin-polarised): from 50 s (bands at 57 k-points) to 4.2 min (bands at 320 k-points) on 16 vCPUs, summing to 8.9 min.", "BoltzTraP2, band interpolation and Boltzmann transport (24 atoms, 20 bands, 571 irreducible k-points): 12 s on 4 vCPUs (AMD EPYC).", "Together these used 2.4 vCPU-hours."]}}